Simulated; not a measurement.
{"material": "amorphous Zr₆₉Nb₁₉La₁₂ oxide", "family": "amorphous high-κ oxides", "design": {"base": "Zr", "second": "La", "second_percent": 12, "third": "Nb", "third_percent": 19, "fourth": null, "fourth_percent": 0, "nitrogen": 0}, "nominal_atomic_percent": {"La": 3.95, "Nb": 6.26, "O": 67.05, "Zr": 22.73}, "method": "One cell of this glass, which learned potentials quenched from the melt and DFT then relaxed. One cell's values scatter about the glass's. Springs kept the hot anions from pairing. So fast a quench leaves more disorder than a real glass has, and the composition may really crystallise or unmix. VASP then calculated the cells in r²SCAN+rVV10 at one k-point, without spin. A cell counts as relaxed if no force is over 0.15 eV/Å. A learned potential proposes how the ions follow a strain or a field, and directions in which it slides are pinned. That can leave one cell's modulus a fifth too high. The moduli are Voigt's averages, an upper bound. Neighbours are counted within 1.32 times the cation's usual distance to its three nearest anions, and their means are over the cations. The mean bond length averages each kind of bond's median. The formation energy is from the elements' crystals and molecules, whose runs had their own cutoff and k-meshes, with no correction. The electrons' responses are plain r²SCAN's. The spectrum is of independent electrons on a finer mesh, with the empty bands raised by HSE06's shift. Tauc's line is fitted where α is 30,000 to 200,000 per cm, and no gap is given where it ends well below the cells' lowest transitions. The index is at 633 nm, from ε∞ in a finite field, with that spectrum's dispersion.", "check_against_measurements": {"summary": "Against measurements on dense films and bulk glasses of oxides and oxynitrides, this method's mean error, and its root-mean-square error in a change, were: density 1% low and 5% (45 cases); Young's modulus 18% low and 21% (29 cases); index 1% high and 3% (34 cases); dielectric constant κ 3% low and 37% (76 cases); Tauc gap 13% low and 23% (31 cases, and 1 with no value). Over amorphous materials of all sorts, they were 1% high and 2% for 50 bond lengths, and 1% high and 13% for 53 coordination numbers. No formation energy or thermal conductivity was compared.", "properties": {"density": {"bar": "met", "least_change_taken_as_resolved": "12%"}, "Young's modulus": {"bar": "missed, with an error in a change of 21% (23% among films), against a bar of 11% and 64% for predicting no change", "least_change_taken_as_resolved": "26%"}, "refractive index": {"bar": "missed, with an error in a change of 4.1% among films, against a bar of 3.5% and 19% for predicting no change", "least_change_taken_as_resolved": "7%"}, "dielectric constant κ": {"bar": "missed, with an error in a change of 37% (45% among films), against a bar of 15% and 90% for predicting no change", "least_change_taken_as_resolved": "57%"}, "Tauc gap": {"bar": "missed, with an error in a change of 23%, against a bar of 9% and 39% for predicting no change", "least_change_taken_as_resolved": "26%"}, "mean bond length": {"bar": "missed, with an error in a change of 2.7% among films, against a bar of 2% and 22% for predicting no change", "least_change_taken_as_resolved": "4%"}, "mean coordination number": {"bar": "missed, with an error in a change of 13% (15% among films), against a bar of 10% and 69% for predicting no change", "least_change_taken_as_resolved": "17%"}}}, "known_limit": "In the comparison with measurements, five of nine films with much La or Zr had a calculated κ of 1.6 to 1.8 times the measured one, though two of LaLuO₃ had a third too little. So a rise in κ that comes from adding either may not be real.", "atoms_in_the_cell": {"La": 3, "Nb": 7, "O": 66, "Zr": 22}, "density_g_per_cm3": 5.539, "youngs_modulus_gpa": 114.244, "mean_coordination": 6.562, "mean_bond_length_angstrom": 2.151, "formation_energy_ev_per_atom": -3.5, "bulk_modulus_gpa": 92.716, "shear_modulus_gpa": 44.122, "failures": [], "structure_from_the_learned_potential": {"cubic_cell_side_angstrom": 10.769, "positions_angstrom": {"La": [[5.38, 8.558, 7.108], [2.404, 3.186, 0.24], [7.754, 10.094, 2.89]], "Nb": [[8.45, 10.673, 6.648], [10.13, 4.747, 5.475], [6.585, 5.129, 6.839], [7.724, 9.696, 10.191], [4.339, 6.34, 9.788], [4.201, 8.323, 2.704], [4.98, 1.85, 2.558]], "O": [[3.627, 6.533, 3.06], [2.901, 10.5, 9.572], [4.273, 8.28, 9.208], [5.043, 1.709, 9.779], [8.665, 0.088, 8.576], [6.845, 10.154, 5.82], [0.824, 10.549, 8.151], [9.33, 7.894, 3.363], [0.873, 7.104, 1.918], [4.87, 5.797, 7.93], [5.164, 3.24, 6.532], [9.402, 10.183, 4.885], [8.258, 2.752, 9.875], [2.18, 5.808, 6.888], [0.253, 3.002, 4.568], [1.157, 0.361, 5.483], [4.028, 8.166, 4.922], [6.233, 10.013, 8.9], [0.979, 9.364, 0.136], [0.753, 5.691, 4.387], [0.083, 10.101, 2.521], [9.592, 8.85, 9.845], [5.722, 5.766, 5.288], [8.951, 0.102, 0.444], [3.83, 1.029, 1.308], [9.713, 1.461, 6.393], [5.946, 0.594, 3.62], [9.485, 5.364, 8.759], [7.316, 6.748, 7.275], [3.9, 1.805, 4.234], [9.03, 8.799, 6.927], [2.812, 8.675, 7.071], [6.154, 3.176, 4.016], [8.161, 8.565, 1.195], [6.788, 5.358, 2.557], [9.143, 4.821, 3.833], [3.331, 4.693, 4.865], [7.258, 5.056, 10.741], [3.652, 9.162, 1.079], [9.343, 6.286, 0.974], [9.89, 6.456, 6.259], [6.38, 10.27, 0.716], [8.709, 1.613, 3.434], [1.282, 8.308, 4.953], [8.257, 4.228, 6.213], [7.296, 1.605, 6.855], [2.507, 6.48, 9.751], [6.49, 2.581, 1.471], [3.049, 9.836, 3.351], [4.011, 3.565, 2.413], [10.493, 2.085, 8.854], [1.549, 4.125, 2.29], [9.525, 3.664, 1.64], [2.342, 2.628, 6.188], [7.402, 7.726, 9.732], [0.544, 4.665, 10.513], [4.328, 0.049, 6.341], [6.852, 3.914, 8.309], [1.111, 1.234, 0.326], [4.527, 4.464, 10.308], [0.449, 7.382, 8.533], [1.558, 1.415, 2.936], [6.013, 8.295, 2.821], [5.148, 6.892, 0.638], [10.703, 3.837, 7.088], [2.297, 3.748, 8.642]], "Zr": [[8.683, 2.816, 7.822], [0.872, 5.362, 8.614], [5.09, 4.988, 3.532], [10.607, 0.982, 3.97], [6.207, 3.232, 10.176], [9.102, 7.385, 8.433], [10.277, 8.355, 1.288], [2.538, 6.688, 5.104], [7.169, 6.771, 1.066], [9.214, 4.426, 10.593], [2.763, 9.918, 5.396], [7.93, 3.381, 2.89], [10.52, 0.247, 9.899], [4.733, 10.525, 10.225], [0.024, 5.365, 2.384], [1.978, 10.573, 1.555], [2.251, 3.081, 3.964], [3.421, 4.096, 6.987], [10.078, 8.204, 5.091], [0.846, 1.627, 7.191], [2.136, 8.752, 8.953], [5.598, 1.421, 5.613]]}}, "structure_relaxed_by_dft": {"cubic_cell_side_angstrom": 10.738, "positions_angstrom": {"La": [[5.371, 8.515, 7.062], [2.406, 3.194, 0.267], [7.752, 10.058, 2.887]], "Nb": [[8.445, 10.648, 6.627], [10.122, 4.729, 5.461], [6.584, 5.092, 6.812], [7.682, 9.677, 10.149], [4.315, 6.348, 9.766], [4.196, 8.267, 2.636], [4.978, 1.826, 2.54]], "O": [[3.6, 6.493, 3.046], [2.888, 10.493, 9.473], [4.245, 8.261, 9.171], [5.006, 1.73, 9.748], [8.628, 0.114, 8.563], [6.846, 10.112, 5.793], [0.797, 10.483, 8.109], [9.297, 7.845, 3.341], [0.891, 7.092, 1.884], [4.848, 5.781, 7.91], [5.165, 3.254, 6.507], [9.398, 10.144, 4.87], [8.232, 2.745, 9.877], [2.153, 5.776, 6.898], [0.252, 3.0, 4.574], [1.174, 0.374, 5.469], [4.053, 8.149, 4.86], [6.207, 10.002, 8.857], [0.983, 9.34, 0.108], [0.755, 5.708, 4.396], [0.076, 10.067, 2.51], [9.546, 8.829, 9.807], [5.715, 5.756, 5.277], [8.934, 0.1, 0.463], [3.815, 1.027, 1.284], [9.694, 1.457, 6.376], [5.924, 0.568, 3.6], [9.437, 5.319, 8.735], [7.302, 6.723, 7.249], [3.89, 1.765, 4.224], [9.006, 8.779, 6.914], [2.798, 8.582, 6.978], [6.13, 3.141, 4.016], [8.133, 8.552, 1.176], [6.773, 5.328, 2.569], [9.124, 4.822, 3.835], [3.33, 4.693, 4.882], [7.213, 5.066, 10.714], [3.637, 9.155, 1.03], [9.303, 6.282, 0.976], [9.86, 6.434, 6.272], [6.356, 10.264, 0.709], [8.681, 1.596, 3.444], [1.283, 8.303, 4.896], [8.244, 4.196, 6.192], [7.282, 1.605, 6.828], [2.49, 6.432, 9.728], [6.476, 2.574, 1.476], [3.056, 9.786, 3.303], [3.993, 3.537, 2.431], [10.462, 2.077, 8.838], [1.548, 4.124, 2.314], [9.497, 3.656, 1.66], [2.361, 2.621, 6.167], [7.343, 7.723, 9.696], [0.528, 4.66, 10.514], [4.329, 0.034, 6.324], [6.831, 3.897, 8.293], [1.113, 1.234, 0.324], [4.504, 4.468, 10.291], [0.437, 7.351, 8.518], [1.565, 1.415, 2.933], [6.011, 8.247, 2.784], [5.095, 6.889, 0.685], [10.686, 3.823, 7.08], [2.263, 3.681, 8.622]], "Zr": [[8.666, 2.803, 7.827], [0.855, 5.327, 8.6], [5.056, 4.985, 3.532], [10.585, 0.976, 3.957], [6.182, 3.238, 10.162], [9.066, 7.352, 8.399], [10.251, 8.339, 1.26], [2.541, 6.705, 5.134], [7.134, 6.759, 1.104], [9.178, 4.427, 10.59], [2.78, 9.905, 5.336], [7.915, 3.373, 2.923], [10.481, 0.255, 9.879], [4.697, 10.513, 10.181], [0.034, 5.37, 2.382], [1.967, 10.55, 1.549], [2.267, 3.066, 3.975], [3.418, 4.093, 7.004], [10.053, 8.163, 5.07], [0.867, 1.638, 7.176], [2.098, 8.749, 8.88], [5.594, 1.424, 5.597]]}}, "run_times": ["melt and quench on the learned potential PET-MAD-S 1.6 (with VASP's single points, to correct its pressure), 6 runs (97 to 100 atoms): 6,602 to 10,193 s each on 4 vCPUs (AMD EPYC).", "r²SCAN+rVV10 relaxation in VASP, 6 runs (97 to 100 atoms): 520 to 1,625 s each on 16 vCPUs (AMD EPYC, Intel Xeon).", "r²SCAN response to a field in VASP, 4 runs (97 to 100 atoms): 2,770 to 4,589 s each on 16 vCPUs (AMD EPYC).", "r²SCAN+rVV10 force constants in VASP, 4 runs (97 to 100 atoms): 830 to 1,659 s each on 16 vCPUs (AMD EPYC).", "r²SCAN+rVV10 elastic constants in VASP, 5 runs (97 to 100 atoms): 894 to 1,546 s each on 16 vCPUs (AMD EPYC, Intel Xeon).", "HSE06 levels in VASP, 4 runs (97 to 100 atoms): 388 to 1,054 s each on 16 vCPUs (AMD EPYC).", "r²SCAN optical spectrum in VASP, 4 runs (97 to 100 atoms): 786 to 2,616 s each on 16 vCPUs (AMD EPYC).", "r²SCAN+rVV10 elastic constants in VASP, with no result: 1,371 s on 16 vCPUs (AMD EPYC)."]}